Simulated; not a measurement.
{"formula": "Lu2O3", "space_group": "Ia-3", "property": "point defect", "of": {"defect": "O vacancy"}, "method": {"name": "DD-RSH-CAM supercell at one k-point, with the atoms relaxed from where r²SCAN left them after a search in PBEsol, and corrected for its size, with r²SCAN's changes of energy in a larger supercell of 160 atoms", "program": "VASP 6.6.1, with our DFT code for the band gap and the permittivities, and pydefect 0.10.1 for the correction", "known_error": "Seven anion vacancies' levels were 0.2 eV from measured ones on average; those tests had no larger supercell and no relaxation in the hybrid."}, "notes": ["Charges from +2 to −2 were calculated, in a supercell of 80 atoms whose images lie 10.4 Å apart. There, at one mean-value k-point, away from Γ, VASP relaxed ten defect structures with PBEsol, and then, with r²SCAN, the best at each charge that the defect held. A relaxation stops, often at its first step in the second functional, once it is predicted to gain under 4 meV more in the first or 8 meV in the second, and that gain is counted. One that runs out of steps may have up to 50 meV left. The size correction (after Kumagai and Oba) uses a static permittivity of 12.6.", "In our tests on nine oxides of Zn, Cd or main-group metals, DD-RSH-CAM's gap was always wider than the measured one, by 0.7 eV on average. So this gap may be too wide, and levels may lie nearer one edge or both than is given.", "The remaining notes are on the crystal's structure and ground state.", "The gap in r²SCAN is typically 20 to 30% too narrow, by our tests."], "caution": "The crystal's structure or ground state is in some doubt; see the notes after the results.", "values": {"host_band_gap_eV": 6.83, "stable_charges": [2, 1, 0, -1], "transition_levels": [{"charges": "+2/+1", "above_valence_band_eV": 3.79, "below_conduction_band_eV": 3.04}, {"charges": "+1/0", "above_valence_band_eV": 4.93, "below_conduction_band_eV": 1.9}, {"charges": "0/-1", "above_valence_band_eV": 6.51, "below_conduction_band_eV": 0.32}], "capture_of_a_carrier": {"charge_before": 1, "captures": "hole", "zero_phonon_line_eV": 3.79, "relaxation_energy_eV": 1.14, "mean_phonon_energy_meV": 48, "huang_rhys_factor": 23.8, "classical_barrier_to_nonradiative_capture_eV": 1.53, "emission_peak_if_radiative_eV": 2.65, "emission_width_at_300_K_eV": 0.65}}, "structure": {"cell": {"a": 10.359}, "sites": [["Lu", "8a", 0, 0, 0], ["Lu", "24d", 0.2831, 0, 0.25], ["O", "48e", 0.0975, 0.1417, 0.6299]], "relaxed_in": "r²SCAN", "starting_structure": "a calculated one from the Materials Project"}, "ground_state": {"method": "r²SCAN", "program": "our DFT code", "energy_above_hull_meV_per_atom": 0, "magnetic_order": "none"}, "notes_on_the_results": {"notes": ["VASP then relaxed the perfect cell and five of the defect's structures in DD-RSH-CAM, on the same lattice. The perfect cell's atoms moved by up to 0.02 Å, which gained 0.04 eV, and the defect's structures were given the same moves beforehand. The valence-band top is the perfect cell's highest level, moved by r²SCAN's step from its k-point to the true top, and the gap of 6.8 eV is DD-RSH-CAM's by our DFT code. DD-RSH-CAM's share of exact exchange falls from 100% at short range to 26% at long range, which is the inverse of the crystal's electronic permittivity, and is half way between at 0.3 Å.", "With r²SCAN, VASP also relaxed the states that are stable or nearly so in a larger supercell, of 160 atoms whose images lie 14.6 Å apart, and corrected them likewise. That changed their energies by +0.04 eV at +2, +0.01 eV at +1, +0.01 eV at 0 and +0.03 eV at −1. DD-RSH-CAM wasn't run in that cell, and its energies at those charges are given the same changes.", "As the Fermi level rises through the gap, the defect's charge goes from +2 to +1, then 0, then −1. (+2/+1) lies 3.79 eV above the valence-band top and 3.04 eV below the conduction-band bottom. (+1/0) lies 4.93 eV above the valence-band top and 1.90 eV below the conduction-band bottom. (0/−1) lies 6.51 eV above the valence-band top and 0.32 eV below the conduction-band bottom.", "Counting from the valence-band top, the study from r²SCAN's energies, in HSE06's gap of 5.4 eV, has (+2/+1) at 2.79 eV; (+1/0) at 3.86 eV; (0/−1) at 5.29 eV. That puts (+2/+1) 2.56 eV, (+1/0) 1.49 eV and (0/−1) 0.07 eV below HSE06's conduction-band bottom.", "At a charge of +2, its 4 nearest Lu (at first 2.19 to 2.27 Å away) move about 0.25 Å outwards. At a charge of +1, with one unpaired electron and 62% of the atoms' spin on four Lu, its 4 nearest Lu (at first 2.19 to 2.27 Å away) move about 0.1 Å outwards. At a charge of 0, its 4 nearest Lu (at first 2.19 to 2.27 Å away) move about 0.05 Å outwards. At a charge of −1, with one unpaired electron and 40% of the atoms' spin on two Lu, its 4 nearest Lu (at first 2.19 to 2.27 Å away) move by under 0.05 Å on average.", "The defect's own relaxation in DD-RSH-CAM gained 0.03 eV at +2, 0.04 eV at +1, 0.03 eV at 0, 0.02 eV at −1 and 0.04 eV at −2.", "At a charge of +1 the defect can capture a hole from the valence-band top, which frees 3.79 eV. The atoms then move, by 3.7 amu^½ Å in mass-weighted distance, and give 1.14 eV to phonons, so the emission peaks at 2.65 eV. Of that relaxation, 0.34 eV is the correction for the cell's size, mostly for the ions' polarisation beyond it. The motion and its forces are only those within the cell. By the forces that set off that motion, the phonons' mean energy is 48 meV, and so the Huang–Rhys factor is 24. That makes the band 0.55 eV wide at half its height in the cold, and 0.65 eV at 300 K. The two states' parabolas cross 1.5 eV up, which is the classical barrier to capture without light. Any error in DD-RSH-CAM's gap passes into these energies. Stiff modes rule the phonons' mean energy, so the Huang–Rhys factor is a lower bound. This hybrid's light wasn't checked against measurement.", "The remaining notes are on the crystal's structure and ground state.", "Only estimates put some other structures of this formula higher, so one may still be lower. They rest partly on a stored DFT result in our DFT code's r²SCAN+rVV10, shifted by a fit to the scale of our DFT code's r²SCAN, and partly on a structure that a learned potential relaxed, and DFT didn't."]}, "run_times": {"this_property": ["Our DFT code, r²SCAN DFPT permittivity and Born charges with their ground state (40 atoms, 3×3×3 k-mesh, further k-points of its own for the field's response): 49 s on 16 vCPUs (AMD EPYC).", "Our DFT code, RPA@r²SCAN dielectric matrix at one q-point with its ground state (40 atoms, 1 k-point, 2,318 empty bands, 100 eV screening cutoff): 85 s on 16 vCPUs (AMD EPYC).", "Our DFT code, DD-RSH-CAM single point (40 atoms, 3×3×3 k-mesh): 3.2 min on 16 vCPUs (AMD EPYC).", "Our DFT code, DD-RSH-CAM's screened stand-in single point with band energies (40 atoms, 3×3×3 k-mesh, bands at 3 k-points): 4.2 min on 32 vCPUs (AMD EPYC).", "Our DFT code, r²SCAN single point (40 atoms, 3×3×3 k-mesh): 17 s on 4 vCPUs (AMD EPYC).", "Our DFT code, HSE06 single point with band energies (40 atoms, 3×3×3 k-mesh, bands at 3 k-points): 3.6 min on 32 vCPUs (AMD EPYC).", "Our DFT code, r²SCAN single point with band energies (40 atoms, 32 k-points, bands at 4 k-points): 18 s on 4 vCPUs (AMD EPYC).", "Our DFT code, r²SCAN DFPT Γ-point phonons, permittivity and Born charges with their ground state (40 atoms, 3×3×3 k-mesh, further k-points of its own for the field's response): 3.4 min on 16 vCPUs (AMD EPYC).", "pydefect, finite-size charge corrections, 21 runs: 2 to 3 s each on 4 vCPUs, summing to 58 s.", "Its runs, timed or not, include those on the perfect crystal, and the semilocal search for the defect's structures."]}}